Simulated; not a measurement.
{"formula": "SrBi2Ta2O9", "space_group": "Aea2", "property": "Pockels effect", "method": {"name": "r²SCAN perturbation theory for χ⁽²⁾, the Raman tensors, the Born charges and the vibrations at Γ, in a clamped cell at 0 K and at low optical frequency", "program": "The DFT code, with our own scripts for combining those by Veithen, Gonze and Ghosez's formula", "known_error": "In our tests of χ⁽²⁾, from which the electrons' part follows, on 17 crystals with gaps over 1.5 eV in r²SCAN, a main entry was typically 15% from the one measured with infrared light and at worst 3 times it, in NaNO₂, and small entries were far rougher."}, "notes": ["The electrons' response keeps r²SCAN's own gap, which is about 2.9 eV on its k-mesh, though a mesh can miss the band edges. The electrons' part of r doesn't rest on the vibrations, and is given for its own best directions.", "Where a cation has a lone pair, as Pb, Bi and Sn can, r²SCAN can greatly overstate the polar distortion, as it did in PbTiO₃ and Sn₂P₂S₆.", "The tests that give the known error had no compound of Bi.", "The values leave out spin–orbit coupling."], "values": {"largest_r_pm_per_V": null, "largest_n3r_pm_per_V": null, "largest_n3r_over_the_permittivity_along_the_field_pm_per_V": null, "largest_electrons_part_pm_per_V": 1.03, "refractive_indices_for_light_polarised": {"along a": 2.265, "along b": 2.24, "along c": 2.274}}, "measured": ["Measured on SrBi2Ta2O9 (Cmc21): refractive index 2.25 (film, at 1064 nm)."], "structure": {"cell": {"a": 5.554, "b": 25.159, "c": 5.585}, "sites": [["Sr", "4a", 0, 0, 0], ["Bi", "8b", 0.0064, 0.2003, 0.1081], ["Ta", "8b", 0.0004, 0.0833, 0.5016], ["O", "4a", 0, 0, 0.4866], ["O", "8b", 0.0113, 0.158, 0.477], ["O", "8b", 0.2385, 0.424, 0.7305], ["O", "8b", 0.2406, 0.0744, 0.7507], ["O", "8b", 0.2455, 0.2501, 0.8035]], "relaxed_in": "r²SCAN", "starting_structure": "a calculated one from the Alexandria database"}, "ground_state": {"method": "r²SCAN", "program": "dft", "energy_above_hull_meV_per_atom": 5, "magnetic_order": "none"}, "notes_on_the_results": {"notes": ["No r is given. A vibration at Γ is imaginary, at 49i cm⁻¹, so in r²SCAN the crystal would distort, unless zero-point motion or heat holds it. The ions' response is given only at a minimum. That vibration's kinetic energy is 93% O. Moving the atoms along the vibration at 49i cm⁻¹ would lower the space group to Pc.", "The remaining notes are on the crystal's structure and ground state.", "The crystal lies 5 meV per atom above another structure of this formula, a measured one (COD 1525918) in space group Cmc2_1.", "Without spin–orbit coupling, a wide gap in r²SCAN of an oxide of Bi is typically within about 10% of the measured edge of absorption."]}, "run_times": {"this_property": ["r²SCAN DFPT Raman tensors and χ⁽²⁾ with their ground state (28 atoms, 4×4×4 k-mesh, 5×5×5 k-mesh for the density and further k-points of its own for the field's response): 12 min on 16 vCPUs (AMD EPYC).", "r²SCAN DFPT Γ-point phonons, permittivity and Born charges with their ground state (28 atoms, 48 k-points, further k-points of its own for the field's response): 2.6 min on 16 vCPUs (AMD EPYC).", "Together these used 4.0 vCPU-hours."]}}